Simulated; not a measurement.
{"formula": "Ni2RhPt5", "space_group": "Pbam", "property": "orbital make-up of the electronic states", "method": {"name": "r²SCAN, with Löwdin's projections of the states", "program": "our DFT code", "known_error": "In our tests on 61 crystals, our DFT code and VASP agreed within 0.05 eV on a centre and 1 point on a share nine times in ten, but another choice of orbitals often changes a share by 10 to 60% of itself, and typically moves a centre by 0.1 eV, or by 0.3 for an early metal's d and 0.7 for a metal's p."}, "notes": ["Our DFT code projects the states on free atoms' orbitals, made orthogonal by Löwdin's method, and our own script averages over energy, so counts and shares are approximate.", "A shell's centre is the mean energy of the middle 80% of its filled states, over all its element's atoms, and its marks are the means around their 10% and 90% points. Its count includes its share of the bonds, so a formally empty shell has one too.", "Energies are from the Fermi level, and states are counted down to −12 eV. A shell may have gaps between its marks, so its centre is a mean and needn't be a level. Weight in a distant band can pull a mark far out, and the centre too.", "Densities of states are of both spins, and are converged to about 5%, except beside narrow peaks and in dips. Those at the Fermi level are averaged over about 0.1 eV, so beside a steep edge they take in its tail.", "The rest of the states lies in shells that aren't named, such as most elements' outer s, or in no orbital, as between the atoms. Most metals' empty p shells aren't projected on, so their neighbours' counts and shares take in part of that weight.", "These states are calculated without spin–orbit coupling, which would split Pt 5d.", "The remaining notes are on the crystal's structure and ground state.", "r²SCAN can give a metal moments that are too large, or that the real one lacks, and can choose the wrong order."], "caution": "The crystal's structure or ground state is in some doubt; see the notes after the results.", "structure": {"cell": {"a": 5.435, "b": 10.817, "c": 3.839}, "sites": [["Ni", "4g", 0.2495, 0.124, 0], ["Rh", "2b", 0, 0, 0.5], ["Pt", "2d", 0, 0.5, 0.5], ["Pt", "4g", 0.2477, 0.8773, 0], ["Pt", "4h", 0.002, 0.2478, 0.5]], "relaxed_in": "r²SCAN", "starting_structure": "a calculated one from the Alexandria database"}, "values": {"filled_shells": {"Ni 3d": {"electrons_per_atom": 8.7, "centre_eV": -2.13, "lower_mark_eV": -4.3, "upper_mark_eV": -0.6}, "Rh 4d": {"electrons_per_atom": 8.2, "centre_eV": -2.82, "lower_mark_eV": -5.7, "upper_mark_eV": -0.6}, "Pt 5d": {"electrons_per_atom": 8.9, "centre_eV": -3.71, "lower_mark_eV": -6.2, "upper_mark_eV": -1.0}}, "states_at_the_fermi_level_per_eV_per_atom": 1.22, "mean_states_per_eV_per_atom_in_ranges_from_the_fermi_level": {"−1.5 to 0 eV": 1.39, "−0.3 to 0 eV": 1.11, "0 to 0.3 eV": 1.37, "0 to 1.5 eV": 0.69}, "shares_at_the_fermi_level_percent": {"Pt 5d": 46, "Ni 3d": 34, "Rh 4d": 14, "the rest": 6}, "states_at_the_fermi_level_per_eV_per_atom_of_its_element": {"Ni 3d": 1.65, "Rh 4d": 1.4, "Pt 5d": 0.89}}, "ground_state": {"method": "r²SCAN", "program": "our DFT code", "energy_above_hull_meV_per_atom": 24, "magnetic_order": "ferromagnetic", "kind_of_order_is_decided_in_this_method": false}, "notes_on_the_results": {"notes": ["Within 1.5 eV of the Fermi level the density of states, per eV and atom and averaged over about 0.1 eV, is highest (1.89) at −1.10 eV. Within 1.5 eV of the Fermi level it is lowest (0.24) at the upper end of that range.", "The remaining notes are on the crystal's structure and ground state.", "The magnetic order is undecided, since the lowest states are too close to rank with confidence."]}, "run_times": {"this_property": ["Our DFT code, r²SCAN single point with density of states, 2 runs (16 atoms, 1,224-point k-mesh for the density of states, spin-polarised): 3.7 min (252 k-points) and 7.8 min (700 k-points) on 16 vCPUs (Intel Xeon)."]}}